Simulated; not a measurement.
{"pair": "Tc–Pb", "atomic_numbers": [43, 82], "series": ["Short-range repulsion between Tc and another atom", "Short-range repulsion between Pb and another atom"], "about": "The energy of two neutral atoms as they're pushed together, over that of the separate atoms in the same method. It sets how an ion scatters and slows in plasma etching, sputtering and implantation. Each value is that of the lowest electronic state found with the nuclei at rest. A real collision can be too fast to stay in that state, and can eject electrons, and in a solid the neighbours change the last few eV.", "method": "All-electron calculations in PySCF, spin-unrestricted, with scalar relativity (spin-free X2C), Gaussian nuclei, density fitting and no spin–orbit coupling. The basis is Dyall's uncontracted all-electron triple-zeta one, to which we added even-tempered diffuse functions, and d and f functions in its gaps. It has no counterpoise correction. Of the functionals, r²SCAN is the main one, and only ωB97M-V has a term for dispersion.", "search": "At each distance r²SCAN searched the spins and the numbers of filled σ, π, δ and φ orbitals, in the like double-zeta basis, with real orbitals and the symmetry C2v. It moved one electron at a time, tried the neighbouring distances' configurations and orbitals, and tried opposite spins on the two atoms. The other methods ranked up to twelve of its configurations within 2 eV of its lowest, in that basis. Its own lowest few and each of theirs were then run in the triple-zeta basis, where each method gives its lowest. They all start from r²SCAN's orbitals, so they can miss a state that it puts higher or lacks, as where Hartree–Fock would part the two spins further, or slide into another of the same symmetry. No solution's stability was tested, so one may be a saddle point, and too high. For each free atom, up to eight within 2 eV were run in every method. A d-block atom was also run from every high-spin filling of its s and d orbitals, and of their hybrids. Under about 100 eV, Hartree–Fock then made a like search of its own for the pair, and gives the lower of its two results. MP2 and CCSD(T) weren't run on that search's states. Since r²SCAN doesn't keep Tc's d⁵s², every method, with MP2 and CCSD(T), was also run under about 15 eV from the free atoms' Hartree–Fock orbitals, with Tc in that state and any spins opposed, and gives its lowest result.", "correlated_methods": "CCSD(T) is unrestricted MP2 in the triple-zeta basis, plus the difference between CCSD(T) and MP2 in the double-zeta one, without its highest empty orbitals. For the pair it's the lowest over the configurations that are lowest in r²SCAN, ωB97M-V or MP2. A run with an amplitude over 0.6 has broken down, and isn't counted, for the pair or for an atom. CCSD(T) also needs the same Hartree–Fock determinant in both bases. So under 100 eV it isn't given where a jump in the difference between their MP2 correlation energies suggests otherwise, as at about 0.2% of points. MP2 and CCSD(T) correlate the outer 35 of the 125 electrons, and are given only at distances where a gap still lies between those and the rest. In MP2 tests of four heavy pairs that freeze shallow shells, that raised the repulsion by up to 4% at 20 to 110 eV, and by up to 16% at a few eV.", "formulas": "ZBL, Kr–C and Molière aren't calculations of this pair. They're the general screened Coulomb formulas that simulators of sputtering and implantation use, with the last two on Firsov's screening length, as in SDTrimSP's manual (Mutzke et al., report IPP 2019-02).", "numerical_checks": "A sample of 89 pairs was searched again, about twice as widely. Atoms with open d shells are the hardest to search, and there is one such atom in 39 of those pairs, and two in 14. Of the sample's 1845 distances, the second search was over 0.05 eV lower at 5 (at worst by 0.08 eV, for Mg–La at 2.2 Å, or 4% of its energy of 2.11 eV), and the first at 4 (at worst by 0.12 eV, for Br–Zr at 2 Å, or 7.1% of its energy of -1.67 eV). At 24 test geometries of 12 pairs, a much finer grid, exact integrals on the same density, and dropping fewer nearly dependent functions each moved r²SCAN's repulsion by at most 0.004 eV, and at most 0.7%.", "lab_check": "This sort of pair hasn't been checked against measurements, which we have only for pairs of noble gases. Pairs of noble gases missed our check against 26 curves of 14 pairs, which were fitted to the scattering of fast beams between 1954 and 1974, and mostly come from one review (Leonas, Sov. Phys. Usp. 15, 266 (1973)). At the middles of those curves, from 0.4 to 78 eV, r²SCAN's closest approach is off by a mean 5.4% (the mark was 5%, the signed mean is +3.7% and the worst 13%), CCSD(T)'s by 5.4% and the ZBL formula's by 9.7%. In its changes between pairs, of a mean 0.61 Å, r²SCAN is off by 21% (the mark was a third), with the right sign in 219 of the 222 over 0.1 Å.", "doubts": ["All the methods lack spin–orbit coupling, which is strong in Pb. In rough tests of six pairs with W, Pt, Pb or Bi (smeared r²SCAN without spin, in the double-zeta basis), it raised the repulsion by 8 to 48% at 2 to 5 eV, and moved it by up to 5% near 35 eV, and by at most 0.6% over 200 eV. So the last few eV are probably too low, and the free atom's spin needn't be the real one's.", "Some of these results are doubtful; see the notes after them."], "free_atoms_in_r²SCAN": {"Tc": {"spin": 5, "highest_filled_level_eV": -3.62}, "Pb": {"spin": 2, "highest_filled_level_eV": -4.2}}, "energies_eV": [{"distance_Å": 0.4, "r²SCAN": 7981.1, "LDA": 7957.3, "PBE0": 7975.0, "ωB97M-V": 7980.2, "Hartree–Fock": 7996.7, "ZBL": 8611.7, "Kr–C": 7518.9, "Molière": 9085.4}, {"distance_Å": 0.45, "r²SCAN": 5573.8, "LDA": 5555.1, "PBE0": 5569.4, "ωB97M-V": 5573.3, "Hartree–Fock": 5585.8, "ZBL": 6072.0, "Kr–C": 5235.6, "Molière": 6573.9}, {"distance_Å": 0.5, "r²SCAN": 4003.3, "LDA": 3987.9, "PBE0": 3999.7, "ωB97M-V": 4002.8, "Hartree–Fock": 4013.5, "MP2": 4003.7, "CCSD(T)": 4005.7, "ZBL": 4379.7, "Kr–C": 3728.4, "Molière": 4828.6}, {"distance_Å": 0.6, "r²SCAN": 2217.5, "LDA": 2205.4, "PBE0": 2214.9, "ωB97M-V": 2217.2, "Hartree–Fock": 2226.7, "MP2": 2217.8, "CCSD(T)": 2219.8, "ZBL": 2402.0, "Kr–C": 1993.9, "Molière": 2690.0}, {"distance_Å": 0.7, "r²SCAN": 1289.3, "LDA": 1279.4, "PBE0": 1287.2, "ωB97M-V": 1289.1, "Hartree–Fock": 1298.0, "MP2": 1290.0, "CCSD(T)": 1291.8, "ZBL": 1388.8, "Kr–C": 1124.5, "Molière": 1544.3}, {"distance_Å": 0.8, "r²SCAN": 763.4, "LDA": 755.7, "PBE0": 761.8, "ωB97M-V": 763.3, "Hartree–Fock": 770.5, "MP2": 763.6, "CCSD(T)": 765.2, "ZBL": 835.4, "Kr–C": 658.5, "Molière": 905.5}, {"distance_Å": 0.9, "r²SCAN": 466.1, "LDA": 460.0, "PBE0": 464.8, "ωB97M-V": 465.9, "Hartree–Fock": 472.0, "MP2": 465.7, "CCSD(T)": 467.2, "ZBL": 518.6, "Kr–C": 396.2, "Molière": 539.5}, {"distance_Å": 1.0, "r²SCAN": 294.9, "LDA": 289.8, "PBE0": 293.9, "ωB97M-V": 294.8, "Hartree–Fock": 300.5, "MP2": 294.3, "CCSD(T)": 295.7, "ZBL": 330.7, "Kr–C": 243.1, "Molière": 325.5}, {"distance_Å": 1.1, "r²SCAN": 192.0, "LDA": 187.4, "PBE0": 191.2, "ωB97M-V": 191.8, "Hartree–Fock": 197.7, "MP2": 191.1, "CCSD(T)": 192.7, "ZBL": 215.8, "Kr–C": 151.4, "Molière": 198.3}, {"distance_Å": 1.2, "r²SCAN": 126.9, "LDA": 122.6, "PBE0": 126.3, "ωB97M-V": 126.8, "Hartree–Fock": 133.1, "MP2": 125.8, "CCSD(T)": 127.5, "ZBL": 143.8, "Kr–C": 95.32, "Molière": 121.9}, {"distance_Å": 1.3, "r²SCAN": 84.38, "LDA": 80.39, "PBE0": 83.92, "ωB97M-V": 84.38, "Hartree–Fock": 90.89, "MP2": 83.2, "CCSD(T)": 84.91, "ZBL": 97.72, "Kr–C": 60.55, "Molière": 75.41}, {"distance_Å": 1.4, "r²SCAN": 56.2, "LDA": 52.52, "PBE0": 55.88, "ωB97M-V": 56.25, "Hartree–Fock": 62.84, "MP2": 54.71, "ZBL": 67.55, "Kr–C": 38.74, "Molière": 46.94}, {"distance_Å": 1.5, "r²SCAN": 37.44, "LDA": 34.08, "PBE0": 37.22, "ωB97M-V": 37.47, "Hartree–Fock": 43.25, "MP2": 37.14, "CCSD(T)": 38.11, "ZBL": 47.43, "Kr–C": 24.93, "Molière": 29.36}, {"distance_Å": 1.6, "r²SCAN": 24.25, "LDA": 21.68, "PBE0": 24.28, "ωB97M-V": 24.69, "Hartree–Fock": 29.48, "MP2": 23.26, "CCSD(T)": 24.95, "ZBL": 33.77, "Kr–C": 16.12, "Molière": 18.45}, {"distance_Å": 1.8, "r²SCAN": 9.175, "LDA": 6.926, "PBE0": 9.248, "ωB97M-V": 9.535, "Hartree–Fock": 13.54, "MP2": 8.471, "CCSD(T)": 9.578, "ZBL": 17.74, "Kr–C": 6.823, "Molière": 7.37}, {"distance_Å": 2.0, "r²SCAN": 1.97, "LDA": 0.107, "PBE0": 2.126, "ωB97M-V": 2.755, "Hartree–Fock": 5.799, "MP2": 2.079, "CCSD(T)": 2.636, "ZBL": 9.689, "Kr–C": 2.925, "Molière": 2.98}, {"distance_Å": 2.2, "r²SCAN": -1.214, "LDA": -2.781, "PBE0": -1.014, "ωB97M-V": -0.387, "Hartree–Fock": 1.934, "MP2": -0.071, "CCSD(T)": -0.526, "ZBL": 5.445, "Kr–C": 1.267, "Molière": 1.217}, {"distance_Å": 2.4, "r²SCAN": -2.401, "LDA": -3.717, "PBE0": -2.185, "ωB97M-V": -1.524, "Hartree–Fock": 0.121, "MP2": -1.2, "CCSD(T)": -1.676, "ZBL": 3.127, "Kr–C": 0.553, "Molière": 0.501}], "closest_approach": {"about": "The turning point of a head-on collision with that energy in the centre-of-mass frame, by interpolating each method's energies.", "values": [{"energy_eV": 1, "distance_Å": {"r²SCAN": 2.045, "LDA": 1.961, "PBE0": 2.054, "ωB97M-V": 2.089, "Hartree–Fock": 2.267, "MP2": 2.08, "CCSD(T)": 2.081, "ZBL": 2.829, "Kr–C": 2.257, "Molière": 2.244}, "formulas'_errors_in_%_of_r²SCAN's_distance": {"ZBL": 38.3, "Kr–C": 10.4, "Molière": 9.7}, "of_the_methods_but_Hartree–Fock": {"spread_in_%_of_r²SCAN's_distance": 6.2, "against_ZBL": "all stop the atoms closer together"}}, {"energy_eV": 3, "distance_Å": {"r²SCAN": 1.959, "LDA": 1.894, "PBE0": 1.964, "ωB97M-V": 1.989, "Hartree–Fock": 2.134, "MP2": 1.954, "CCSD(T)": 1.984, "ZBL": 2.415, "Kr–C": 1.994, "Molière": 1.999}, "formulas'_errors_in_%_of_r²SCAN's_distance": {"ZBL": 23.3, "Kr–C": 1.8, "Molière": 2.0}, "of_the_methods_but_Hartree–Fock": {"spread_in_%_of_r²SCAN's_distance": 4.8, "against_ZBL": "all stop the atoms closer together"}}, {"energy_eV": 10, "distance_Å": {"r²SCAN": 1.784, "LDA": 1.744, "PBE0": 1.785, "ωB97M-V": 1.791, "Hartree–Fock": 1.875, "MP2": 1.77, "CCSD(T)": 1.792, "ZBL": 1.989, "Kr–C": 1.711, "Molière": 1.733}, "formulas'_errors_in_%_of_r²SCAN's_distance": {"ZBL": 11.5, "Kr–C": -4.1, "Molière": -2.9}, "of_the_methods_but_Hartree–Fock": {"spread_in_%_of_r²SCAN's_distance": 2.7, "against_ZBL": "all stop the atoms closer together"}}, {"energy_eV": 30, "distance_Å": {"r²SCAN": 1.552, "LDA": 1.529, "PBE0": 1.551, "ωB97M-V": 1.554, "Hartree–Fock": 1.596, "MP2": 1.547, "CCSD(T)": 1.557, "ZBL": 1.636, "Kr–C": 1.458, "Molière": 1.495}, "formulas'_errors_in_%_of_r²SCAN's_distance": {"ZBL": 5.4, "Kr–C": -6.1, "Molière": -3.6}, "of_the_methods_but_Hartree–Fock": {"spread_in_%_of_r²SCAN's_distance": 1.8, "against_ZBL": "all stop the atoms closer together"}}, {"energy_eV": 100, "distance_Å": {"r²SCAN": 1.258, "LDA": 1.248, "PBE0": 1.257, "ωB97M-V": 1.258, "Hartree–Fock": 1.275, "MP2": 1.256, "CCSD(T)": 1.26, "ZBL": 1.294, "Kr–C": 1.19, "Molière": 1.241}, "formulas'_errors_in_%_of_r²SCAN's_distance": {"ZBL": 2.8, "Kr–C": -5.5, "Molière": -1.4}, "of_the_methods_but_Hartree–Fock": {"spread_in_%_of_r²SCAN's_distance": 0.9, "against_ZBL": "all stop the atoms closer together"}}, {"energy_eV": 300, "distance_Å": {"r²SCAN": 0.996, "LDA": 0.992, "PBE0": 0.995, "ωB97M-V": 0.996, "Hartree–Fock": 1.0, "MP2": 0.996, "CCSD(T)": 0.997, "ZBL": 1.022, "Kr–C": 0.957, "Molière": 1.016}, "formulas'_errors_in_%_of_r²SCAN's_distance": {"ZBL": 2.6, "Kr–C": -4.0, "Molière": 2.0}, "of_the_methods_but_Hartree–Fock": {"spread_in_%_of_r²SCAN's_distance": 0.4, "against_ZBL": "all stop the atoms closer together"}}, {"energy_eV": 1000, "distance_Å": {"r²SCAN": 0.748, "LDA": 0.746, "PBE0": 0.748, "ωB97M-V": 0.748, "Hartree–Fock": 0.749, "MP2": 0.748, "CCSD(T)": 0.748, "ZBL": 0.764, "Kr–C": 0.721, "Molière": 0.781}, "formulas'_errors_in_%_of_r²SCAN's_distance": {"ZBL": 2.1, "Kr–C": -3.5, "Molière": 4.4}, "of_the_methods_but_Hartree–Fock": {"spread_in_%_of_r²SCAN's_distance": 0.3, "against_ZBL": "all stop the atoms closer together"}}, {"energy_eV": 3000, "distance_Å": {"r²SCAN": 0.547, "LDA": 0.547, "PBE0": 0.547, "ωB97M-V": 0.547, "Hartree–Fock": 0.548, "MP2": 0.548, "CCSD(T)": 0.548, "ZBL": 0.562, "Kr–C": 0.534, "Molière": 0.581}, "formulas'_errors_in_%_of_r²SCAN's_distance": {"ZBL": 2.6, "Kr–C": -2.5, "Molière": 6.1}, "of_the_methods_but_Hartree–Fock": {"spread_in_%_of_r²SCAN's_distance": 0.2, "against_ZBL": "all stop the atoms closer together"}}]}, "momentum_transfer_cross_section": {"about": "The classical scattering integral of 1 − cos θ over the impact area, at that energy in the centre-of-mass frame, by our own quadrature. A calculated curve counts only where it's positive, so the pair's attraction is left out. The nuclear stopping is the energy that the moving atom loses to one at rest, integrated over the impact area, and so is that area times half its loss in a head-on collision. It's for the elements' mean masses, and leaves out electronic stopping.", "values": [{"energy_eV": 100, "area_Å²": {"r²SCAN": 5.73, "LDA": 5.62, "PBE0": 5.72, "ωB97M-V": 5.72, "Hartree–Fock": 5.92, "MP2": 5.68, "CCSD(T)": 5.74, "ZBL": 6.04, "Kr–C": 5.02, "Molière": 5.4}, "formulas'_errors_in_%_of_r²SCAN's_area": {"ZBL": 5.4, "Kr–C": -12.4, "Molière": -5.8}, "nuclear_stopping": {"Tc on Pb": {"energy_in_the_laboratory_eV": 147, "eV_Å²": {"r²SCAN": 368.0, "ZBL": 387.0}}, "Pb on Tc": {"energy_in_the_laboratory_eV": 312, "eV_Å²": {"r²SCAN": 778.0, "ZBL": 820.0}}}}, {"energy_eV": 300, "area_Å²": {"r²SCAN": 3.68, "LDA": 3.64, "PBE0": 3.67, "ωB97M-V": 3.67, "Hartree–Fock": 3.72, "MP2": 3.67, "CCSD(T)": 3.68, "ZBL": 3.83, "Kr–C": 3.33, "Molière": 3.7}, "formulas'_errors_in_%_of_r²SCAN's_area": {"ZBL": 4.3, "Kr–C": -9.5, "Molière": 0.7}, "nuclear_stopping": {"Tc on Pb": {"energy_in_the_laboratory_eV": 442, "eV_Å²": {"r²SCAN": 708.0, "ZBL": 738.0}}, "Pb on Tc": {"energy_in_the_laboratory_eV": 935, "eV_Å²": {"r²SCAN": 1500.0, "ZBL": 1560.0}}}}, {"energy_eV": 1000, "area_Å²": {"r²SCAN": 2.11, "LDA": 2.1, "PBE0": 2.1, "ωB97M-V": 2.11, "Hartree–Fock": 2.11, "MP2": 2.11, "CCSD(T)": 2.11, "ZBL": 2.2, "Kr–C": 1.96, "Molière": 2.27}, "formulas'_errors_in_%_of_r²SCAN's_area": {"ZBL": 4.5, "Kr–C": -7.0, "Molière": 7.7}, "nuclear_stopping": {"Tc on Pb": {"energy_in_the_laboratory_eV": 1473, "eV_Å²": {"r²SCAN": 1350.0, "ZBL": 1410.0}}, "Pb on Tc": {"energy_in_the_laboratory_eV": 3116, "eV_Å²": {"r²SCAN": 2860.0, "ZBL": 2990.0}}}}, {"energy_eV": 3000, "area_Å²": {"r²SCAN": 1.18, "LDA": 1.18, "PBE0": 1.18, "ωB97M-V": 1.18, "Hartree–Fock": 1.18, "MP2": 1.18, "CCSD(T)": 1.18, "ZBL": 1.23, "Kr–C": 1.11, "Molière": 1.32}, "formulas'_errors_in_%_of_r²SCAN's_area": {"ZBL": 4.4, "Kr–C": -6.1, "Molière": 11.4}, "nuclear_stopping": {"Tc on Pb": {"energy_in_the_laboratory_eV": 4418, "eV_Å²": {"r²SCAN": 2270.0, "ZBL": 2380.0}}, "Pb on Tc": {"energy_in_the_laboratory_eV": 9349, "eV_Å²": {"r²SCAN": 4810.0, "ZBL": 5030.0}}}}]}, "electronic_states": {"about": "In r²SCAN. The screening is the energy as a share of the bare nuclei's repulsion. The spin is the excess of electrons with one spin over those with the other, or 2S. Where S² is well over S(S + 1), the determinant mixes several spin states, and its spin needn't be the true ground state's. Other methods' spins are given where their lowest configuration's differs. A dipole is positive if the second atom's end is. The next configuration's energy is over the lowest's, and is given only where one that was run lies within 1 eV. It has to differ in its numbers of σ, π, δ or φ electrons, or of doubly filled orbitals.", "values": [{"distance_Å": 0.4, "screening": 0.0629, "electrons": "43 σ, 50 π, 24 δ, 8 φ", "spin": 3, "S²": 3.76, "highest_filled_level_eV": -3.65, "dipole_D": 0.5, "next_configuration_eV": 0.29, "starts_tried": 21}, {"distance_Å": 0.45, "screening": 0.0494, "electrons": "43 σ, 51 π, 24 δ, 7 φ", "spin": 3, "S²": 3.76, "highest_filled_level_eV": -3.5, "dipole_D": -3.14, "starts_tried": 25}, {"distance_Å": 0.5, "screening": 0.0394, "electrons": "44 σ, 52 π, 24 δ, 5 φ", "spin": 1, "S²": 0.75, "highest_filled_level_eV": -4.87, "dipole_D": -6.1, "starts_tried": 17}, {"distance_Å": 0.6, "screening": 0.0262, "electrons": "45 σ, 52 π, 24 δ, 4 φ", "spin": 1, "S²": 0.75, "highest_filled_level_eV": -4.56, "dipole_D": -0.77, "starts_tried": 9}, {"distance_Å": 0.7, "screening": 0.0178, "electrons": "45 σ, 52 π, 24 δ, 4 φ", "spin": 1, "S²": 0.75, "highest_filled_level_eV": -4.67, "dipole_D": -0.86, "starts_tried": 8}, {"distance_Å": 0.8, "screening": 0.012, "electrons": "45 σ, 52 π, 24 δ, 4 φ", "spin": 1, "S²": 0.76, "highest_filled_level_eV": -4.72, "dipole_D": -0.69, "starts_tried": 7}, {"distance_Å": 0.9, "screening": 0.00826, "electrons": "45 σ, 52 π, 24 δ, 4 φ", "spin": 1, "S²": 0.76, "highest_filled_level_eV": -4.83, "dipole_D": -0.74, "starts_tried": 7}, {"distance_Å": 1.0, "screening": 0.00581, "electrons": "45 σ, 52 π, 24 δ, 4 φ", "spin": 1, "S²": 0.75, "highest_filled_level_eV": -4.93, "dipole_D": -1.13, "starts_tried": 9}, {"distance_Å": 1.1, "screening": 0.00416, "electrons": "45 σ, 52 π, 24 δ, 4 φ", "spin": 1, "S²": 0.75, "highest_filled_level_eV": -4.82, "dipole_D": -1.4, "starts_tried": 13}, {"distance_Å": 1.2, "screening": 0.003, "electrons": "45 σ, 52 π, 24 δ, 4 φ", "spin": 1, "S²": 0.76, "highest_filled_level_eV": -4.56, "dipole_D": -1.11, "next_configuration_eV": 0.97, "starts_tried": 34}, {"distance_Å": 1.3, "screening": 0.00216, "electrons": "45 σ, 52 π, 24 δ, 4 φ", "spin": 1, "S²": 0.76, "highest_filled_level_eV": -4.36, "dipole_D": -0.78, "starts_tried": 32}, {"distance_Å": 1.4, "screening": 0.00155, "electrons": "45 σ, 52 π, 24 δ, 4 φ", "spin": 1, "S²": 0.75, "highest_filled_level_eV": -4.22, "dipole_D": -0.72, "starts_tried": 30}, {"distance_Å": 1.5, "screening": 0.00111, "electrons": "45 σ, 52 π, 24 δ, 4 φ", "spin": 1, "S²": 0.76, "highest_filled_level_eV": -3.6, "dipole_D": -0.58, "spin_in_other_methods": {"Hartree–Fock": 3}, "next_configuration_eV": 0.16, "starts_tried": 38}, {"distance_Å": 1.6, "screening": 0.000764, "electrons": "46 σ, 52 π, 23 δ, 4 φ", "spin": 3, "S²": 3.8, "highest_filled_level_eV": -4.0, "dipole_D": 0.13, "spin_in_other_methods": {"LDA": 1, "ωB97M-V": 1, "MP2": 1}, "next_configuration_eV": 0.22, "starts_tried": 36}, {"distance_Å": 1.8, "screening": 0.000325, "electrons": "46 σ, 52 π, 23 δ, 4 φ", "spin": 3, "S²": 3.83, "highest_filled_level_eV": -3.66, "dipole_D": -0.05, "spin_in_other_methods": {"Hartree–Fock": 5}, "next_configuration_eV": 0.52, "starts_tried": 40}, {"distance_Å": 2.0, "screening": 7.76e-05, "electrons": "47 σ, 52 π, 22 δ, 4 φ", "spin": 3, "S²": 3.96, "highest_filled_level_eV": -4.12, "dipole_D": -1.45, "spin_in_other_methods": {"MP2": 1}, "next_configuration_eV": 0.64, "starts_tried": 26}, {"distance_Å": 2.2, "screening": -5.26e-05, "electrons": "47 σ, 52 π, 22 δ, 4 φ", "spin": 3, "S²": 4.19, "highest_filled_level_eV": -4.45, "dipole_D": -1.47, "starts_tried": 26}, {"distance_Å": 2.4, "screening": -0.000113, "electrons": "47 σ, 52 π, 22 δ, 4 φ", "spin": 3, "S²": 4.53, "highest_filled_level_eV": -4.72, "dipole_D": -1.42, "starts_tried": 27}]}, "convergence_with_the_basis": [{"distance_Å": 0.6, "r²SCAN_eV": {"double_zeta": 2236.6, "triple_zeta": 2217.5, "quadruple_zeta": 2210.0}, "triple_over_quadruple_in_%": 0.3}, {"distance_Å": 1.0, "r²SCAN_eV": {"double_zeta": 299.5, "triple_zeta": 294.9, "quadruple_zeta": 292.9}, "triple_over_quadruple_in_%": 0.7}, {"distance_Å": 1.6, "r²SCAN_eV": {"double_zeta": 24.75, "triple_zeta": 24.25, "quadruple_zeta": 24.15}, "triple_over_quadruple_in_%": 0.4}, {"distance_Å": 2.0, "r²SCAN_eV": {"double_zeta": 1.982, "triple_zeta": 1.97, "quadruple_zeta": 1.955}, "triple_over_quadruple_in_%": 0.8}], "against_VASP": {"about": "How close VASP's PAW files can come. These are other runs than those above: r²SCAN without spin and with Fermi smearing of 0.3 eV, for the pair and its atoms, so that both codes treat spin and occupations alike. The values are free energies. VASP had its PBE-made files, a cubic box of 11 Å and the stated cutoff. Its error is against PySCF with all electrons, and includes those of its frozen cores, its overlapping spheres, its cutoff and its box, and that of PySCF's basis. The box's reached 3.5% in tests with Cs, at 3 eV. VASP's error is given as a percentage only where the all-electron repulsion is over 3 eV. A null is a run that didn't converge or finish, as VASP's may not where its spheres overlap far.", "values": [{"distance_Å": 1.1, "all_electrons_eV": 189.4, "VASP_eV": {"Tc and Pb at 400 eV": 34.11, "Tc_pv and Pb_d at 400 eV": 122.4, "Tc_sv_GW and Pb_sv_GW at 900 eV": 213.8}, "error_in_%": {"Tc and Pb at 400 eV": -82.0, "Tc_pv and Pb_d at 400 eV": -35.4, "Tc_sv_GW and Pb_sv_GW at 900 eV": 12.9}}, {"distance_Å": 1.2, "all_electrons_eV": 124.3, "VASP_eV": {"Tc and Pb at 400 eV": 24.96, "Tc_pv and Pb_d at 400 eV": 80.97, "Tc_sv_GW and Pb_sv_GW at 900 eV": 134.7}, "error_in_%": {"Tc and Pb at 400 eV": -79.9, "Tc_pv and Pb_d at 400 eV": -34.9, "Tc_sv_GW and Pb_sv_GW at 900 eV": 8.4}}, {"distance_Å": 1.3, "all_electrons_eV": 81.74, "VASP_eV": {"Tc and Pb at 400 eV": 18.33, "Tc_pv and Pb_d at 400 eV": 54.88, "Tc_sv_GW and Pb_sv_GW at 900 eV": 86.09}, "error_in_%": {"Tc and Pb at 400 eV": -77.6, "Tc_pv and Pb_d at 400 eV": -32.9, "Tc_sv_GW and Pb_sv_GW at 900 eV": 5.3}}, {"distance_Å": 1.4, "all_electrons_eV": 53.53, "VASP_eV": {"Tc and Pb at 400 eV": 13.41, "Tc_pv and Pb_d at 400 eV": 37.64, "Tc_sv_GW and Pb_sv_GW at 900 eV": 55.31}, "error_in_%": {"Tc and Pb at 400 eV": -75.0, "Tc_pv and Pb_d at 400 eV": -29.7, "Tc_sv_GW and Pb_sv_GW at 900 eV": 3.3}}, {"distance_Å": 1.5, "all_electrons_eV": 34.62, "VASP_eV": {"Tc and Pb at 400 eV": 9.647, "Tc_pv and Pb_d at 400 eV": 25.67, "Tc_sv_GW and Pb_sv_GW at 900 eV": 35.27}, "error_in_%": {"Tc and Pb at 400 eV": -72.1, "Tc_pv and Pb_d at 400 eV": -25.9, "Tc_sv_GW and Pb_sv_GW at 900 eV": 1.9}}, {"distance_Å": 1.6, "all_electrons_eV": 21.79, "VASP_eV": {"Tc and Pb at 400 eV": 6.66, "Tc_pv and Pb_d at 400 eV": 17.11, "Tc_sv_GW and Pb_sv_GW at 900 eV": 22.02}, "error_in_%": {"Tc and Pb at 400 eV": -69.4, "Tc_pv and Pb_d at 400 eV": -21.5, "Tc_sv_GW and Pb_sv_GW at 900 eV": 1.1}}, {"distance_Å": 1.8, "all_electrons_eV": 7.0, "VASP_eV": {"Tc and Pb at 400 eV": 2.05, "Tc_pv and Pb_d at 400 eV": 6.193, "Tc_sv_GW and Pb_sv_GW at 900 eV": 7.073}, "error_in_%": {"Tc and Pb at 400 eV": -70.7, "Tc_pv and Pb_d at 400 eV": -11.5, "Tc_sv_GW and Pb_sv_GW at 900 eV": 1.0}}, {"distance_Å": 2.0, "all_electrons_eV": 0.26, "VASP_eV": {"Tc and Pb at 400 eV": -1.144, "Tc_pv and Pb_d at 400 eV": 0.24, "Tc_sv_GW and Pb_sv_GW at 900 eV": 0.299}}, {"distance_Å": 2.2, "all_electrons_eV": -2.535, "VASP_eV": {"Tc and Pb at 400 eV": -2.899, "Tc_pv and Pb_d at 400 eV": -2.501, "Tc_sv_GW and Pb_sv_GW at 900 eV": -2.506}}, {"distance_Å": 2.4, "all_electrons_eV": -3.439, "VASP_eV": {"Tc and Pb at 400 eV": -3.527, "Tc_pv and Pb_d at 400 eV": -3.414, "Tc_sv_GW and Pb_sv_GW at 900 eV": -3.415}}]}, "notes_on_the_results": {"doubts": ["r²SCAN's lowest free Tc atom has a hybrid of s and dz², where Hartree–Fock's and CCSD(T)'s is d⁵s². So their curves end in unlike atoms, and r²SCAN's last few eV are less sure, as are the formulas' errors against them.", "CCSD(T) isn't given at 1.4 Å, where its two bases seem to have ended in unlike determinants.", "At 1.5, 2 Å a coupled-cluster amplitude is over 0.25, so one determinant describes the pair poorly, and MP2 and CCSD(T) are less sure there."]}, "run_times": ["a free atom's levels in PySCF, in r²SCAN and then Hartree–Fock, to choose its frozen core, 2 runs (1 atoms): 6 to 9 s each on 16 vCPUs (AMD EPYC).", "all-electron runs of a free atom in PySCF: a search of its configurations in r²SCAN, and then LDA, PBE0, ωB97M-V, Hartree–Fock, MP2 and CCSD(T), 2 runs (1 atoms): 93 to 128 s each on 16 vCPUs (AMD EPYC).", "all-electron runs of the pair at each distance in PySCF: a search of its configurations in r²SCAN, and then LDA, PBE0, ωB97M-V, Hartree–Fock, MP2 and CCSD(T) (2 atoms): 16,216 s on 32 vCPUs (AMD EPYC).", "a search of the pair's configurations, in all-electron Hartree–Fock in PySCF (2 atoms): 7,559 s on 32 vCPUs (AMD EPYC).", "all-electron runs of a free atom in PySCF, from each high-spin filling of its s and d orbitals: r²SCAN, LDA, PBE0, ωB97M-V, Hartree–Fock, MP2 and CCSD(T) (1 atoms): 650 s on 16 vCPUs (Intel Xeon).", "all-electron runs of the pair in PySCF, in each method, from its free atoms' Hartree–Fock orbitals (2 atoms): 3,345 s on 16 vCPUs (AMD EPYC).", "all-electron r²SCAN single points without spin in PySCF, of the pair and its atoms (2 atoms): 504 s on 16 vCPUs (AMD EPYC)."]}